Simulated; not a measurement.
{"formula": "Tl3Bi3NpSe8", "space_group": "R-3m", "property": "magnetic ordering temperature, exchange couplings and magnons", "method": {"name": "r²SCAN linear response, with a classical Monte Carlo", "program": "The DFT code and UppASD 6.0.2", "known_error": "Our tests had too few crystals with such spins to give its error."}, "notes": ["These values belong to the calculated collinear order, which may well not be the real one, and another order would have others.", "The spins are turned slightly, with all the electrons free to relax, and the energy is mapped on E = −Σ J e·e over pairs of unit vectors, so a positive J favours parallel spins.", "The response is on a k-mesh of 32 points, with 312 empty bands and a smearing of 0.05 eV.", "The Curie–Weiss temperature is much rougher than an ordering temperature, and can have the wrong sign where couplings compete.", "With the same couplings, quantum spins S would have mean-field and Curie–Weiss temperatures (S + 1)/S times as large as these classical ones.", "The remaining notes are on the crystal's structure and ground state.", "A partly filled 5f shell has several states in r²SCAN, and a calculation can end in one that is up to 0.1 eV per atom above the lowest, with another gap and another ranking of the magnetic orders.", "The ground state's moments on neptunium are the spins alone, without the orbital moments that spin–orbit coupling brings. The real moments on neptunium, and their order, may be quite different, or they may vanish.", "r²SCAN puts the filled 5f levels of neptunium too high and the empty ones too low, so the real gap may be much wider than r²SCAN's.", "The ground state's band edges weren't searched for again with spin–orbit coupling, so its gap with that may be too wide. The ground state's two gaps alone don't show whether spin–orbit coupling has inverted the bands.", "With spin–orbit coupling a gap in r²SCAN+rVV10 is usually too narrow, unless the bands are inverted, so it needn't be nearer the real one than the gap without.", "r²SCAN+rVV10 can choose the wrong magnetic order, or give one to a crystal that really has none."], "caution": "Some of these results are doubtful; see the notes after them.", "values": {"neel_temperature_K": null}, "structure": {"cell": {"a": 8.389, "c": 22.905}, "sites": [["Tl", "9d", 0.5, 0, 0.5], ["Bi", "9e", 0.5, 0, 0], ["Np", "3a", 0, 0, 0], ["Se", "6c", 0, 0, 0.2605], ["Se", "18h", 0.1614, 0.8386, 0.0708]], "relaxed_in": "r²SCAN+rVV10", "starting_structure": "a calculated one from the Alexandria database"}, "ground_state": {"method": "r²SCAN+rVV10", "program": "dft", "energy_above_hull_meV_per_atom": 31, "magnetic_order": "antiferromagnetic", "kind_of_order_is_decided_in_this_method": false}, "notes_on_the_results": {"notes": ["Because of the f moments of Np, none of the figures below is given as a value.", "In this calculation it is an insulator. Its spins are Np 3.00 μB, with what they induce around them. Spin–orbit coupling is left out, and the functional describes the f moments of Np badly, so what follows may be far from the truth.", "The chief couplings in meV, each with the first atom's number of such neighbours and how their spins lie: Np–Np −0.41 (6 at 8.39 Å, 67% opposed), −0.02 (6 at 9.04 Å, 67% opposed).", "All of one atom's couplings add up to: Np +0.80 meV. In such a sum each counts as positive where it favours this order. The model fades them out between 7 and 14 Å, and each sum is of the faded ones, though the chief couplings are given whole. Pairs that the crystal's symmetry relates have different couplings in this order, which no Heisenberg model on a rigid lattice would give. The couplings are therefore averaged, and then add up to: Np +0.78 meV. In the model, parallel spins lie 1.5 meV per spin above this order, with the structure held.", "Cooled in UppASD, the model ends in a spiral or canted state, 0.16 meV per spin below this order. That gain is 29.7% of the cooled state's energy. In that state the Np–Np pairs at 8.39 Å that are parallel in this order have a mean cosine of −0.50, and the Np–Np pairs at 8.39 Å that are opposed in this order have a mean cosine of −0.50. That is for the averaged couplings. With those that were calculated, a small turn lowers this order's energy markedly, so a canted state or another order may lie lower.", "In a classical Monte Carlo (UppASD) the cooled state orders at 1.3 K, against 4.3 K in mean field. That state isn't the collinear order that was calculated. Couplings from small turns may not hold so far from the calculated order, so they suggest only that turning some spins would lower it. In one direction its order has next to no stiffness, since its layers or chains are hardly coupled or since couplings cancel, and a lone layer or chain of such spins never quite orders. So the Monte Carlo's figure is only an estimate: the temperature at which the order spreads across the finite sample that was simulated, or across one of its layers. Whether and where the real crystal orders would depend on its anisotropy and on quantum fluctuations, which are left out. The Curie–Weiss temperature is −8.9 K for these classical spins.", "In our tests this response put near neighbours' couplings up to about 4 meV too far in favour of the order that it started from. With couplings as weak as these, that can decide whether the order is stable, and raise its temperature and its magnons' energies and speeds.", "The remaining notes are on the crystal's structure and ground state.", "The magnetic order is undecided, since the states that were compared may fill their orbitals differently. The spins lie 8.4 Å or more apart and hardly couple, so they would be paramagnetic at all but the lowest temperatures.", "An earlier run with moments ended about 14 meV per atom below the ground state that is given, in a state of the electrons that the final runs didn't find again. So the crystal's energy is probably too high by about that, and the differences between its magnetic orders are in doubt."]}, "run_times": {"this_property": ["r²SCAN single point (30 atoms, 18 k-points, spin-polarised, light settings): 62 s on 16 vCPUs (Intel Xeon).", "r²SCAN single point with exchange couplings (30 atoms, 32 k-points, spin-polarised): 18 min on 32 vCPUs (Intel Xeon).", "UppASD, classical Heisenberg Monte Carlo temperature scan with the model's ground state (2 spins and 18 couplings per cell, supercells of some thousands of spins): 98 s on 16 vCPUs (AMD EPYC).", "Together these used 10 vCPU-hours."]}}